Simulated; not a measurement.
{"formula": "LaY2S4", "space_group": "Cmcm", "property": "electric field gradients and quadrupole couplings", "method": {"name": "r²SCAN", "program": "dft", "known_error": "In our tests on 74 crystals, 83 quadrupole couplings of various elements lay typically 10% from the measured ones, and within 25% four times in five, though small ones can be far off."}, "notes": ["The gradients are for atoms at rest. Vzz is the tensor's principal value of largest size. A coupling is the size of eQVzz/h, for the isotope's tabulated quadrupole moment Q (Stone, IAEA, INDC(NDS)-0833, 2021). A site's number counts its element's sites in the structure's order."], "caution": "Some of these results are doubtful; see the notes after them.", "values": {"sites": {"La": {"Vzz_1e21_V_per_m2": 13.4, "asymmetry": 0.89, "Vzz_axis": "along c", "isotope": "139La", "quadrupole_coupling_size_MHz": 66.8, "highest_NQR_line_MHz": 13.1}, "Y": {"Vzz_1e21_V_per_m2": -0.84, "asymmetry": 0.13}, "S1": {"Vzz_1e21_V_per_m2": 1.14, "asymmetry": 0.47, "isotope": "33S", "quadrupole_coupling_size_MHz": 1.92, "highest_NQR_line_MHz": 0.993}, "S2": {"Vzz_1e21_V_per_m2": 0.92, "asymmetry": 0.38, "isotope": "33S", "quadrupole_coupling_size_MHz": 1.55, "highest_NQR_line_MHz": 0.793}, "S3": {"Vzz_1e21_V_per_m2": -1.95, "asymmetry": 0.09, "isotope": "33S", "quadrupole_coupling_size_MHz": 3.27, "highest_NQR_line_MHz": 1.64}}}, "structure": {"cell": {"a": 3.917, "b": 13.004, "c": 13.231}, "sites": [["La", "4c", 0, 0.1212, 0.25], ["Y", "8f", 0, 0.3694, 0.0665], ["S", "4a", 0, 0, 0], ["S", "4c", 0, 0.4582, 0.25], ["S", "8f", 0, 0.2716, 0.6186]], "relaxed_in": "r²SCAN", "starting_structure": "a calculated one from the Alexandria database"}, "ground_state": {"method": "r²SCAN", "program": "dft", "energy_above_hull_meV_per_atom": 9, "magnetic_order": "none"}, "notes_on_the_results": {"notes": ["At Y, S1, S2 and S3, a coarser mesh of k-points may change the gradient by up to a quarter, or by 0.04 × 10²¹ V/m² where it is small.", "Where the asymmetry is near 1, Vzz's sign and axis say little."]}, "run_times": {"this_property": ["r²SCAN single point with electric field gradients, 2 runs (14 atoms): 11 s (324 k-points) and 18 s (640 k-points) on 16 vCPUs (AMD EPYC)."]}}